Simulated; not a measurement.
{"formula": "Nb2Co2GaSb", "space_group": "I-42d", "property": "quasiparticle band gap", "method": {"name": "G₀W₀ from r²SCAN with the DFT code's correction for the incomplete basis, without phonons or spin–orbit coupling, but for the values that name the coupling", "program": "The DFT code, with the basis correction from", "known_error": "In our tests on 9 compounds of Fe, Co or Ni, G₀W₀ from r²SCAN with the basis correction and the self-energy's diagonal alone missed 9 measured band gaps by 0.3 eV on average (by 35% in the median) and by 0.4 at worst, and was too wide in 8 and too narrow in 1. Spin–orbit coupling was included in 7 of those tests."}, "notes": ["If the gap lies between d levels of Co, it is among the least sure in GW, and can change by over 0.5 eV with the functional that GW starts from.", "For the gap with spin–orbit coupling, each band edge is moved as the coupling moves it in r²SCAN.", "Coordinates of k are in the reciprocal axes of the conventional cell.", "The remaining notes are on the crystal's structure and ground state.", "r²SCAN puts the magnetic metals Cr, Fe and Co too low in energy beside many of their compounds, so one that has been made can seem unstable, most of all where that element is among its competing phases."], "caution": "Some of these results are doubtful; see the notes after them.", "structure": {"cell": {"a": 5.817, "c": 11.602}, "sites": [["Nb", "8c", 0, 0, 0.2428], ["Co", "8d", 0.2483, 0.25, 0.125], ["Ga", "4a", 0, 0, 0], ["Sb", "4b", 0, 0, 0.5]], "relaxed_in": "r²SCAN", "starting_structure": "a calculated one from the Open Quantum Materials Database"}, "values": {"band_gap_eV": 1.02, "gap_type": "direct, or nearly so", "valence_top_at": "Γ", "conduction_bottom_at": "Γ", "least_direct_gap_eV": 1.02, "numerical_error_eV": 0.25, "quasiparticle_weight_at_valence_top": 0.74, "quasiparticle_weight_at_conduction_bottom": 0.75, "gap_between_the_same_states_in_r²SCAN_eV": 0.98, "gap_between_the_same_states_with_bare_exchange_eV": 7.6, "band_gap_with_spin_orbit_eV": 1.0, "least_direct_gap_with_spin_orbit_eV": 1.0}, "ground_state": {"method": "r²SCAN", "program": "dft", "energy_above_hull_meV_per_atom": 15, "band_gap_eV": 0.98, "band_gap_with_spin_orbit_eV": 0.96, "magnetic_order": "none"}, "notes_on_the_results": {"notes": ["Other k-points, in another valley or along a flat band, lie so near an edge in energy that whether the gap is direct is too close to tell. Taken at face value, the conduction band is 0.03 eV higher at the zone-boundary point k = (0, 0, 1) than at Γ.", "On 64 k-points, with the screening and the empty bands cut off at 100 eV, G₀W₀'s gap is an unconverged 0.99 eV between the final edge states. Extrapolating the mesh, from 32 and 64 points, changes that by 0.00 eV. The DFT code's own correction for the incomplete basis, taken from two further runs on that finer mesh, one without it and one with it and with the program's own choice of bands and screening cutoff, changes it by +0.02 eV. The numerical error is about ±0.25 eV, mostly from the basis. The basis's share of that error isn't measured for this crystal, but is taken as 40% of the correction, and at least 0.25 eV.", "The compact d levels of Co converge very slowly with the basis in GW, so where they form a band edge, the gap rests on the DFT code's correction for that basis, and may be off by a few tenths of an eV. Its accuracy isn't established for Co, where the error may be larger.", "Spin–orbit coupling changes r²SCAN's gap by under 0.02 eV.", "As is usual, this G₀W₀ takes only the self-energy's diagonal, and linearises the quasiparticle equation. The weights Z are from the runs without the basis correction.", "The DFT code gives the quasiparticle levels and their correction for the basis, and our own scripts extrapolate them in k-points and interpolate them onto a denser mesh of k-points.", "The remaining notes are on the crystal's structure and ground state.", "The crystal lies 15 meV per atom above another structure of this formula, one from our own calculations in space group R3m."]}, "run_times": {"this_property": ["G₀W₀@r²SCAN quasiparticle energies with their ground state (12 atoms, 32 k-points, 534 bands, 100 eV screening cutoff): 64 s on 4 vCPUs (AMD EPYC).", "G₀W₀@r²SCAN quasiparticle energies with their ground state (12 atoms, 4×4×4 k-mesh, 534 bands, 100 eV screening cutoff): 44 s on 16 vCPUs (AMD EPYC).", "r²SCAN single point with band energies (12 atoms, 147 k-points, bands at 10 k-points): 16 s on 4 vCPUs (AMD EPYC).", "G₀W₀@r²SCAN quasiparticle energies without the basis correction, with their ground state (12 atoms, 4×4×4 k-mesh, 534 bands, 100 eV screening cutoff): 2.5 min on 16 vCPUs (Intel Xeon).", "G₀W₀@r²SCAN quasiparticle energies with the basis correction, with their ground state (12 atoms, 4×4×4 k-mesh, 381 bands, 100 eV screening cutoff): 2.8 min on 16 vCPUs (Intel Xeon).", "r²SCAN+SOC single point with band energies (12 atoms, 75 k-points, with a search for the band edges over many further k-points): 24 s on 16 vCPUs (Intel Xeon).", "Together these used 1.8 vCPU-hours."]}}